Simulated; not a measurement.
{"formula": "Pd7O8", "space_group": "Pm-3", "property": "electric field gradients and quadrupole couplings", "method": {"name": "r²SCAN", "program": "dft", "known_error": "In our tests on 74 crystals, none a known magnet or with a U, 83 quadrupole couplings lay typically 10% from the measured ones, but small ones can be far off, and in four salts with nearly degenerate d orbitals Fe's Mössbauer splittings were mostly 1.6 to 3 times too large."}, "notes": ["The gradients are for atoms at rest. Vzz is the tensor's principal value of largest size. A coupling is the size of eQVzz/h, for the isotope's tabulated quadrupole moment Q (Stone, IAEA, INDC(NDS)-0833, 2021). A site's number counts its element's sites in the structure's order.", "The gradients are those of the magnetic state, whose order, uneven filling of the orbitals or slight distortion can give a site a gradient or an asymmetry that the structure's symmetry forbids. Where it makes a site's atoms differ, the largest is given. An NQR line leaves out the hyperfine field of that order, which would split it.", "The remaining notes are on the crystal's structure and ground state.", "Without a U, r²SCAN can turn an insulating oxide or halide with moments into a metal.", "r²SCAN can give a metal moments that are too large, or that the real one lacks, and can choose the wrong order."], "values": {"sites": {"Pd1": {"Vzz_1e21_V_per_m2": 0.0}, "Pd2": {"Vzz_1e21_V_per_m2": null}, "O": {"Vzz_1e21_V_per_m2": -7.34, "asymmetry": 0.0, "Vzz_axis": "along ⟨111⟩", "isotope": "17O", "quadrupole_coupling_size_MHz": 4.55, "highest_NQR_line_MHz": 1.36}}}, "structure": {"cell": {"a": 5.673}, "sites": [["Pd", "1a", 0, 0, 0], ["Pd", "6f", 0.2529, 0, 0.5], ["O", "8i", 0.2361, 0.2361, 0.2361]], "relaxed_in": "r²SCAN", "starting_structure": "a calculated one from the Materials Project"}, "ground_state": {"method": "r²SCAN", "program": "dft", "energy_above_hull_meV_per_atom": 73, "magnetic_order": "ferromagnetic"}, "notes_on_the_results": {"notes": ["In 10²¹ V/m², Vzz comes out as −5.31 (asymmetry 0.23) at Pd2. That isn't given as a value, since it's what is left of large parts that cancel, on which our codes have disagreed.", "Among the atoms of O, Vzz lies along 4 different directions.", "By Löwdin's projections, O's p orbital along the axis of Vzz holds 1.74 electrons, and the two across it 1.58 each on average. These counts move charge from anions to cations, so they compare only between sites with like neighbours, and to about 0.03 electron. In our tests an imbalance of under 0.2 electron followed the gradient poorly."]}, "run_times": {"this_property": ["r²SCAN single point with electric field gradients, 2 runs (15 atoms, spin-polarised): 18 s (432 k-points) and 37 s (1,024 k-points) on 16 vCPUs (Intel Xeon).", "r²SCAN single point (15 atoms, 432 k-points, spin-polarised): 19 s on 16 vCPUs (Intel Xeon).", "Together these used 20 vCPU-minutes."]}}